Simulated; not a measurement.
{"reaction": "RhCp(chd) → RhCp + chd", "what": "Loss of chd from (1,3-cyclohexadiene)(cyclopentadienyl)rhodium as a neutral molecule, in the gas", "ligands": {"Cp": "cyclopentadienyl", "chd": "1,3-cyclohexadiene"}, "about": "Each species is calculated as one uncharged molecule in vacuum, in its lowest form found, whatever its form in a real solid, liquid or vapour. Molecules are chosen to fill series, and some have never been made.", "series": ["Loss of chd from MCp(chd) as a neutral molecule, in the gas", "Loss of L from RhCpL as a neutral molecule, in the gas", "Loss of chd from Rh(chd)Z as a neutral molecule, in the gas"], "method": {"program": "The DFT code, in Gaussian basis sets, with all electrons and scalar relativity (X2C).", "structures": "Shapes, conformers and spins were searched with the learned potential OrbMol-v2. The lowest few of each spin were then relaxed in PBE0-D3(BJ), which also gave the harmonic vibrations. That used x2c-TZVPPall on C and H, and the energies' basis on other atoms.", "energies": "Single points on those structures, each with a search for lower electronic states, in x2c-TZVPPall (quadruple zeta from K on) with added diffuse functions, and with no counterpoise correction. Open shells are unrestricted, and so is a singlet where that lowers it. Each species has the spin that is lowest in ωB97M-V, which is the main method. ωB97M(2) is a double hybrid. Its second-order term can fail badly for a partly filled d shell, above all in the first row.", "CCSD(T)": "On restricted Hartree–Fock orbitals, in x2c-TZVPPall, plus MP2's change on going to x2c-QZVPPall with added diffuse functions. Hf to Hg instead have cc-pwCVTZ-PP and cc-pwCVQZ-PP, with core potentials. The valence is correlated, with any shells just under it, and the rest is frozen. It isn't extrapolated to a complete basis.", "thermal_terms": "An ideal gas at 1 bar, of rigid rotors with PBE0-D3(BJ)'s unscaled harmonic vibrations. The entropy of modes under about 100 cm⁻¹ is damped by Grimme's formula. Only one conformer counts, so entropies and free energies of floppy molecules are rough. All the methods share these terms, and the spin–orbit shift.", "charges_and_bond_orders": "Intrinsic charges and spin populations come from the DFT code's own form of intrinsic atomic orbitals, and bond orders are Wiberg–Mayer indices in similar orbitals.", "spin_orbit_coupling": "Its shift is that of self-consistent two-component PBE0, in a triple-zeta basis with spin–orbit core potentials on heavy atoms. A light degenerate radical has its first-order lowering instead, and a free F, Cl or Br atom has its hydride's shift plus that lowering (an atom's from the DFT code's built-in PBE atom)."}, "check_against_measurements": "This reaction counts as unchecked, as the check had too few cases like it. On 25 measured binding enthalpies of neutral ligands (mostly CO on transition metals, and amines and ethers on group 13), ωB97M-V is off by a mean of 13 kJ/mol (12%), and misses the marks that were set beforehand.", "check_of_the_search": "Of 139 random reactions that were searched again, with 2.5 times the effort and other random starts, 0 of 263 species and 2 of 32 saddles came out over 4 kJ/mol lower. The largest fall in a barrier was 41 kJ/mol (13%). The reaction enthalpies moved by a mean of 0.1 kJ/mol (0.04%). That leaves out 1 whose repeat hadn't ended.", "doubts": ["Some of these results are doubtful; see the notes after them."], "products_less_reactants": {"enthalpy_at_298_K_kJ_per_mol": {"ωB97M-V": 305.9, "PBE0-D3(BJ)": 326.5, "r²SCAN-D4": 349.3, "ωB97M(2)": 371.5, "CCSD(T)": 357.9}, "agreement": "The 5 values agree on its sign. They span 66 kJ/mol, or 21% of ωB97M-V's.", "its_parts_kJ_per_mol": {"ωB97M-V electronic energy": 315.4, "spin–orbit shift": -0.9, "PBE0-D3(BJ) zero-point energy": -11.3, "heating to 298 K": 2.7}, "PBE0-D3(BJ)_entropy_at_298_K_J_per_mol_K": 194, "ωB97M-V_Gibbs_energy_at_1_bar_kJ_per_mol": {"298 K": 248, "500 K": 207, "700 K": 167}, "D3(BJ)_dispersion's_part_of_PBE0's_value_kJ_per_mol": 20.9}, "the_broken_bond_in_PBE0-D3(BJ)": {"ligand": "chd", "binds": "by 4 of its 4 possible donor atoms", "distances_Å": {"Rh–C": [2.087, 2.087, 2.122, 2.123]}, "sum_of_those_bonds'_orders": 1.85, "ligand's_intrinsic_charge_e": -0.3, "ligand's_Bader_charge_e": -0.21, "electronic_energy_to_part_the_unrelaxed_fragments_kJ_per_mol": 515, "their_relaxation_afterwards_kJ_per_mol": {"the rest": -2, "the ligand": -175}}, "ceilings_on_the_rate": {"method": "A rough ceiling, as no path was searched: the equilibrium constant, times the rate at which the two products would rejoin if every collision of hard spheres 5 Å across did so, and at most kT/h. A barrier to rejoining, a change of spin or the need to line up makes the real rate lower, perhaps by powers of ten. It's the forward rate alone, in the high-pressure limit, so a small molecule at a reactor's pressure can be far slower, and a surface far faster. The rates aren't checked against measurements, and an error of 10 kJ/mol changes one 8-fold at 300 °C. The methods share their entropies, whose error can be tenfold too, and isn't in the spread.", "200 °C": {"log10_of_the_rate_per_s": {"ωB97M-V": -13.8, "PBE0-D3(BJ)": -16.0, "r²SCAN-D4": -18.6, "ωB97M(2)": -21.0, "CCSD(T)": -19.5}, "spread_across_methods_in_powers_of_ten": 7.2, "in_ωB97M-V": {"set_by": "the products' parting", "ΔH_kJ_per_mol": 305, "log10_of_the_prefactor_of_exp(−ΔH/RT)_per_s": 19.9}}, "300 °C": {"log10_of_the_rate_per_s": {"ωB97M-V": -7.9, "PBE0-D3(BJ)": -9.7, "r²SCAN-D4": -11.8, "ωB97M(2)": -13.8, "CCSD(T)": -12.6}, "spread_across_methods_in_powers_of_ten": 6.0, "in_ωB97M-V": {"set_by": "the products' parting", "ΔH_kJ_per_mol": 303, "log10_of_the_prefactor_of_exp(−ΔH/RT)_per_s": 19.8}}, "400 °C": {"log10_of_the_rate_per_s": {"ωB97M-V": -3.7, "PBE0-D3(BJ)": -5.3, "r²SCAN-D4": -7.1, "ωB97M(2)": -8.8, "CCSD(T)": -7.8}, "spread_across_methods_in_powers_of_ten": 5.1, "in_ωB97M-V": {"set_by": "the products' parting", "ΔH_kJ_per_mol": 302, "log10_of_the_prefactor_of_exp(−ΔH/RT)_per_s": 19.7}}}, "species": [{"species": "RhCp(chd)", "name": "(1,3-cyclohexadiene)(cyclopentadienyl)rhodium", "formula": "C11H13Rh", "spin": "singlet", "spins_tried": ["singlet", "triplet"], "starts_relaxed": {"by the learned potential": 54, "by DFT, until clearly higher": 4}, "in_PBE0-D3(BJ)": {"bonds_to_the_centre": [{"ligand": "Cp", "count": 1, "binds": "by 5 of its 5 possible donor atoms", "distances_Å": {"Rh–C": [2.205, 2.206, 2.224, 2.23, 2.275]}, "sum_of_those_bonds'_orders": 1.14, "ligand's_intrinsic_charge_e": -0.39}, {"ligand": "chd", "count": 1, "binds": "by 4 of its 4 possible donor atoms", "distances_Å": {"Rh–C": [2.087, 2.087, 2.122, 2.123]}, "sum_of_those_bonds'_orders": 1.85, "ligand's_intrinsic_charge_e": -0.3}], "angles_degrees": {"Cp–Rh–chd": [176]}, "centre's_charge_e": {"intrinsic": 0.69, "Bader": 0.47}, "dipole_moment_D": 0.32, "highest_filled_level_eV": -5.61, "orbital_gap_eV": 5.35, "zero_point_energy_kJ_per_mol": 550.3, "entropy_at_298_K_J_per_mol_K": 422, "strongest_harmonic_infrared_bands_[cm⁻¹,km/mol]": [[804, 48], [821, 28], [3024, 120], [3092, 31], [3150, 37]], "atoms_Å": "Rh 0.000 0.000 0.000; C 0.489 -1.658 1.371; C 1.690 -0.921 1.125; C 1.522 0.384 1.647; C 0.206 0.480 2.162; C -0.426 -0.795 2.012; H 0.316 -2.691 1.114; H 2.582 -1.309 0.658; H 2.252 1.178 1.621; H -0.234 1.350 2.624; H -1.423 -1.050 2.334; C -2.542 -0.173 -1.603; C -1.579 -1.137 -2.296; C -0.151 -0.774 -1.971; C 0.282 0.584 -1.984; C -0.615 1.480 -1.337; C -1.774 0.848 -0.800; H -3.184 0.336 -2.332; H -3.212 -0.717 -0.934; H -1.765 -2.163 -1.973; H -1.725 -1.127 -3.383; H 0.591 -1.515 -2.256; H 1.257 0.903 -2.329; H -0.358 2.517 -1.163; H -2.372 1.446 -0.119"}}, {"species": "RhCp", "name": "(cyclopentadienyl)rhodium", "formula": "C5H5Rh", "spin": "triplet", "⟨S²⟩_in_ωB97M-V": 2.005, "spins_tried": ["singlet", "triplet", "quintet"], "electronic_energies_of_other_low_spins_over_this_one_kJ_per_mol": {"broken-symmetry singlet (a mixture of spins, with ⟨S²⟩ = 1.01 in ωB97M-V)": {"ωB97M-V": 24.6, "PBE0-D3(BJ)": 25.8, "r²SCAN-D4": 23.4, "ωB97M(2)": 23.0}}, "starts_relaxed": {"by the learned potential": 58, "by DFT, until clearly higher": 3}, "in_PBE0-D3(BJ)": {"bonds_to_the_centre": [{"ligand": "Cp", "count": 1, "binds": "by 5 of its 5 possible donor atoms", "distances_Å": {"Rh–C": [2.231, 2.231, 2.231, 2.231, 2.231]}, "sum_of_those_bonds'_orders": 1.58, "ligand's_intrinsic_charge_e": -0.48}], "centre's_charge_e": {"intrinsic": 0.48, "Bader": 0.31}, "centre's_intrinsic_spin_population": 1.43, "dipole_moment_D": 1.48, "highest_filled_level_eV": -4.95, "orbital_gap_eV": 3.0, "zero_point_energy_kJ_per_mol": 216.9, "entropy_at_298_K_J_per_mol_K": 313, "strongest_harmonic_infrared_bands_[cm⁻¹,km/mol]": [[231, 10], [787, 114], [1016, 49], [3256, 4], [3269, 3]], "atoms_Å": "Rh 0.000 0.000 0.000; C 1.213 1.382 -1.263; C -0.164 1.573 -1.573; C -0.820 2.037 -0.397; C 0.151 2.132 0.640; C 1.408 1.728 0.105; H 1.980 1.065 -1.952; H -0.623 1.426 -2.539; H -1.863 2.302 -0.316; H -0.027 2.482 1.645; H 2.348 1.718 0.634"}}, {"species": "chd", "name": "1,3-cyclohexadiene", "formula": "C6H8", "smiles": "C1=CCCC=C1", "spin": "singlet"}], "notes_on_the_results": {"doubts": ["ωB97M-V's reaction energy is 52 kJ/mol below CCSD(T)'s 367 (both electronic), so the main value is unsure."]}, "run_times": ["search over shapes, conformers and spins, with the learned potential OrbMol-v2, 3 runs (11 to 25 atoms): 26 to 203 s each on 4 vCPUs (AMD EPYC).", "PBE0-D3(BJ) relaxations and vibrations, in the DFT code (25 atoms): 451 s on 16 vCPUs (AMD EPYC).", "single points in four functionals, with PBE0's charges and bond orders, in the DFT code (25 atoms): 148 s on 16 vCPUs (AMD EPYC).", "PBE0-D3(BJ) relaxations and vibrations, in the DFT code, 2 runs (11 to 14 atoms): 26 to 652 s each on 4 vCPUs (AMD EPYC).", "single points in four functionals, with PBE0's charges and bond orders, in the DFT code, 3 runs (11 to 14 atoms): 58 to 598 s each on 4 vCPUs (AMD EPYC).", "PBE0 single points without and with spin–orbit coupling, in the DFT code (25 atoms): 25 s on 8 vCPUs (AMD EPYC).", "CCSD(T) in a triple-zeta basis, and MP2 in a quadruple-zeta one, in the DFT code (25 atoms): 45 s on one H200.", "PBE0 single points without and with spin–orbit coupling, in the DFT code, 2 runs (11 to 14 atoms): 6 to 105 s each on 4 vCPUs (AMD EPYC).", "CCSD(T) in a triple-zeta basis, and MP2 in a quadruple-zeta one, in the DFT code, 2 runs (11 to 14 atoms): 39 to 581 s each on 16 vCPUs (AMD EPYC).", "PBE0-D3(BJ) single points of the two unrelaxed fragments, in the DFT code (11 atoms): 15 s on 8 vCPUs (AMD EPYC)."]}